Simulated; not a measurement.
{"title": "Dissociative adsorption, on bare TiN(100): Hf(NMe₂)₄ dissociates at its bond to NMe₂", "sort": "dissociative adsorption", "process": "Steps of this sort occur in chemical vapour and atomic layer deposition. These molecules and this surface are one of many combinations that were calculated for comparison, and need not be a working process.", "equation": "Hf(NMe₂)₄ → Hf(NMe₂)₃* + NMe₂*", "notation": "A star marks what is bound to the surface. NMe₂ is dimethylamido.", "surface": "bare TiN(100)", "molecules": ["Hf(NMe₂)₄, tetrakis(dimethylamido)hafnium (TDMAH)"], "series": [{"series": "on several surfaces: Hf(NMe₂)₄ dissociates at its bond to NMe₂", "what_changes": "the surface", "here": "bare TiN(100)"}, {"series": "on bare TiN(100): M(NMe₂)₄ dissociates at its bond to NMe₂", "what_changes": "the central atom M", "here": "Hf"}, {"series": "on bare TiN(100): HfL₄ dissociates at its bond to L", "what_changes": "the ligand L", "here": "NMe₂"}, {"series": "on bare TiN(100): a precursor of Hf dissociates at its bond to NMe₂", "what_changes": "the rest of the precursor", "here": "Hf(NMe₂)₄"}, {"series": "on bare TiN(100): Hf(NMe₂)₄ loses one NMe₂ after another, the first as it arrives from the gas", "what_changes": "the number of ligands already lost", "here": 0}], "method": {"slab": "The slab was cut from the bulk crystal, with 4 atomic layers. The lowest 2 are held at the bulk's places. The cell has r²SCAN+rVV10's own lattice constants. For this record DFT relaxed all but the 52 held atoms of the slab's 104 (Ti₅₂N₅₂), in a periodic cell of 10.77 by 10.77 Å at 90° (1.16 nm²) that is 25 Å high.", "dft": "Plane-wave PAW DFT in our DFT code, with a cutoff of 510 eV (around which the plane waves fade out), a 3×3 mesh of k-points centred on Γ, Gaussian smearing of 0.2 eV and a dipole correction. Each gas is one molecule in a box, at the same cutoff. Structures were converged on r²SCAN+rVV10's own forces, to 0.03 eV/Å unless a doubt says otherwise, by our optimiser, in which a learned potential only chooses the next point. Each energy is then a single point with a search for lower electronic states, magnetic ones included. The values in rev-vdW-DF2 and RPBE are such single points on r²SCAN+rVV10's structures, and not those methods' own minima or saddles. RPBE has no dispersion term, so can put a state that dispersion binds, as it does a large adsorbed molecule, far too high.", "search": "Paths were searched with the potential PET-MAD (PET-MAD-S 1.6, learned from r²SCAN without spin), with D3(BJ) added. From 8 choices of reacting atoms it relaxed 224 poses with the bonds half made, tried to climb from 33 of them to saddles, and drove the bonds from 20 other starts, and found 7 paths, repeats included. The choices were of these sorts: with the molecule's Hf brought to an N atom bonded to five Ti, and its N to a Ti atom bonded to five N; over one Ti atom; with the molecule's Hf brought to a Ti atom bonded to five N, and its N to a Ti atom bonded to five N; with only the ligand brought to a Ti atom bonded to five N. A second learned potential made 186 further searches for saddles and relaxed 200 poses of the adsorbed gas. The path that is given began as the second potential's proposal. 8 of the lowest paths were then tried in DFT. The record gives one that runs downhill from the gas if there is one, and otherwise the lowest, preferring those without side reactions. Each saddle has a negative curvature in DFT, and was followed down on both sides. A lower path, or another reaction altogether, may exist. Any barrier between the gas and the path's start wasn't searched for in DFT.", "zero_point_terms": "They are harmonic, from the vibrations of 17 atoms at and around the reacting bonds, with all the others held. Each is for r²SCAN+rVV10's own states, and needn't suit a method whose value is between others. None is given for a value whose free molecule isn't wholly among those atoms. ", "warnings": "The optimiser's points go through the program's interface for dynamics, which can warn of a trajectory's energy whenever the search jumps to an unrelated structure. A real change of electronic state at a given structure shows against its single point, and is then listed as a doubt."}, "known_errors": ["This sort of step missed our check against measurements. Against 10 barriers from the gas to the dissociation of H₂, CH₄ and NH₃ on elemental metals, derived from experiments, r²SCAN+rVV10 was off by 0.34 eV on average (55% of their mean size), and too low in 9. Of 24 differences over 0.3 eV between those cases, r²SCAN+rVV10 had the right sign in 24, and was off by 0.26 eV (35%) on average. Most of the references are for a rigid face, where ours relaxes. That of H₂ on Ru is on the way in from the gas, where ours is a later saddle. No precursor was checked.", "In 97 random steps of this kind, searched with one potential, a second search with twice the tries found a path more than 0.1 eV lower, or one with no barrier, in 16, where barriers averaged 0.9 eV. Three slower ones hadn't ended, and neither search can find a mechanism that wasn't among its routes.", "On our structures, mostly of non-metals, VASP's single points repeated 133 of r²SCAN+rVV10's barriers to 0.008 eV on average (1% of their mean size), and 159 reaction energies to 0.012 eV (1%). A finer k-mesh moved such values by under 0.01 eV on average (under 1%), and by 0.17 eV at most.", "Reactions weren't tested so.", "Energies are electronic ones, extrapolated to no smearing, with no zero-point, thermal or entropy terms and no spin–orbit coupling. They hold for this slab and coverage, and the slab's size wasn't varied for this case."], "doubts": ["Some of these results are doubtful; see the notes after them."], "reacting_bonds": {"site_and_mechanism": "with the molecule's Hf brought to an N atom bonded to five Ti, and its N to a Ti atom bonded to five N", "bonds_to_break": ["Hf105–N107"], "pairs_that_the_search_drew_together": ["Hf105–N100", "N107–Ti90"]}, "outcome": "One saddle was found on the path.", "values": [{"quantity": "barrier", "definition": "The energy of the saddle less that of the adsorbed complex. The path itself starts 0.21 eV above the latter, and no barrier between those two was calculated.", "eV": {"r²SCAN+rVV10": 1.22, "rev-vdW-DF2": 1.17, "RPBE": 1.29}, "agreement": "The slab's 2 methods with dispersion span 0.05 eV, or 4% of r²SCAN+rVV10's value.", "zero_point_term_to_add_eV": {"r²SCAN+rVV10": -0.01}}, {"quantity": "saddle's energy from the gas", "definition": "The energy of the saddle less that of the reactants apart. It's negative where the saddle lies below the gas's level.", "eV": {"r²SCAN+rVV10": -1.81, "rev-vdW-DF2": -1.35, "RPBE": 1.97}, "agreement": "The slab's 2 methods with dispersion agree on the sign, and span 0.46 eV, or 25% of r²SCAN+rVV10's value. RPBE, without dispersion, has the opposite sign to r²SCAN+rVV10."}, {"quantity": "reverse barrier", "definition": "The energy of the saddle less that of the path's end.", "eV": {"r²SCAN+rVV10": 0.68, "rev-vdW-DF2": 0.68, "RPBE": 0.94}, "agreement": "The slab's 2 methods with dispersion span 0.00 eV, or 0% of r²SCAN+rVV10's value.", "zero_point_term_to_add_eV": {"r²SCAN+rVV10": -0.01}}, {"quantity": "largest rise", "definition": "Each method's own largest rise from one state to a later one, between the reactants and the products, among the states that it calculated. In r²SCAN+rVV10 it's from the adsorbed complex to the saddle.", "eV": {"r²SCAN+rVV10": 1.22, "rev-vdW-DF2": 1.17, "RPBE": 1.97}, "agreement": "The slab's 2 methods with dispersion span 0.05 eV, or 4% of r²SCAN+rVV10's value.", "zero_point_term_to_add_eV": {"r²SCAN+rVV10": -0.01}}, {"quantity": "adsorption energy", "definition": "The energy of the adsorbed complex less that of the reactants apart. It's negative where the gas binds, before it reacts. Only places near the reacting sites were searched.", "eV": {"r²SCAN+rVV10": -3.03, "rev-vdW-DF2": -2.52, "RPBE": 0.68}, "agreement": "The slab's 2 methods with dispersion agree on the sign, and span 0.51 eV, or 17% of r²SCAN+rVV10's value. RPBE, without dispersion, has the opposite sign to r²SCAN+rVV10."}, {"quantity": "reaction energy", "definition": "The energy of the path's end less that of the reactants apart. It's negative where the step releases energy. The product is the minimum in which this path ends, and may not be the lowest.", "eV": {"r²SCAN+rVV10": -2.49, "rev-vdW-DF2": -2.03, "RPBE": 1.03}, "agreement": "The slab's 2 methods with dispersion agree on the sign, and span 0.46 eV, or 18% of r²SCAN+rVV10's value. RPBE, without dispersion, has the opposite sign to r²SCAN+rVV10."}, {"quantity": "reaction energy to the lowest product found", "definition": "The same equation's energy, to the lowest product of a separate search over sites and conformers, which a learned potential proposed and DFT relaxed. No path to that product was calculated. This case's series take this value. Its route or site, before it relaxed: with only the ligand brought to a Ti atom bonded to five N. In it Ti90 is bonded to N116, N99, N98, N100, N103 and N77; Hf105 is bonded to N107, N102, N134, N125 and C108; N116 is bonded to C115, C117 and Ti90.", "eV": {"r²SCAN+rVV10": -2.55, "rev-vdW-DF2": -2.09, "RPBE": 0.99}, "agreement": "The slab's 2 methods with dispersion agree on the sign, and span 0.46 eV, or 18% of r²SCAN+rVV10's value. RPBE, without dispersion, has the opposite sign to r²SCAN+rVV10."}], "notes": ["No rate is given, since the barrier or the vibrations that were calculated don't support one.", "rev-vdW-DF2's values are less sure, since the program warned of the saddle, the path's end and the adsorbed complex (density in vacuum).", "RPBE's values are less sure, since the program warned of the saddle, the path's end and the adsorbed complex (density in vacuum)."], "states": {"about": "All of these are r²SCAN+rVV10's, unless a key names another method. An atom's number is its place in the cell, and a bonded neighbour is any atom within about 1.3 times the sum of the covalent radii, which at a saddle can be a mere contact. Energies count from the surface before the step, with any arriving gas far away. An imaginary wavenumber is from DFT's curvature along a direction that the optimiser's model gave, so its size is a lower limit. Where a molecule has no bound empty level, its LUMO is a state of its box. A d band's centre is taken from 10 eV below the Fermi level to 5 eV above. The dipole is the whole cell's, and is positive where its positive end is on top.", "in_order": [{"state": "the surface before the step", "is": "a minimum", "bonded_neighbours_Å": {"Ti90": "N77 2.00, N99 2.12, N100 2.12, N98 2.12, N103 2.12", "N100": "Ti87 2.12, Ti88 2.12, Ti91 2.12, Ti90 2.12, Ti65 2.16"}, "bader_charges_e": {"Ti90": 1.84, "N100": -1.78}, "work_function_eV": 2.79, "d_band_centres_from_the_fermi_level_eV": {"Ti90": 0.6}, "dipole_e_Å": -0.14}, {"state": "the arriving gas", "is": "a molecule of HfC₈H₂₄N₄", "lengths_Å": {"Hf105–N107": 2.03}, "bonded_neighbours_Å": {"Hf105": "N134 2.03, N107 2.03, N116 2.03, N125 2.04", "N107": "C108 1.44, C106 1.45, Hf105 2.03"}, "bader_charges_e": {"Hf105": 2.4, "N107": -1.27}, "homo_lumo_gap_eV": {"r²SCAN+rVV10": 4.44}}, {"state": "the adsorbed complex", "is": "a minimum off the path, the lowest that was found with the gas whole, which may lie at another site", "energy_eV": -3.03, "lengths_Å": {"Hf105–N107": 2.2, "Hf105–N100": 2.29, "Hf105–Ti90": 2.99}, "bonded_neighbours_Å": {"Ti90": "N98 2.06, N77 2.09, N99 2.13, N103 2.14, N100 2.21, N116 2.38", "N100": "Ti87 2.16, Ti91 2.16, Ti65 2.19, Ti88 2.21, Ti90 2.21, Hf105 2.29", "Hf105": "N134 2.10, N116 2.10, N125 2.20, N107 2.20, N100 2.29", "N107": "C106 1.46, C108 1.47, Hf105 2.20, Ti87 2.28"}, "bader_charges_e": {"Ti90": 1.79, "N100": -1.9, "Hf105": 2.37, "N107": -1.25, "sum over the atoms from the gas": -0.22}, "work_function_eV": 2.4, "dipole_e_Å": 0.09, "other_bonds_since_the_reactants": "Ti87–N107, Ti90–N116 and Ti91–N125 formed"}, {"state": "the path's start", "is": "a minimum", "energy_eV": -2.83, "lengths_Å": {"Hf105–N107": 2.37, "Hf105–N100": 2.11, "N107–Ti90": 2.22}, "other_bonds_since_the_reactants": "Ti87–N134 and Ti88–N125 formed"}, {"state": "the saddle", "is": "a saddle", "energy_eV": -1.81, "lengths_Å": {"Hf105–N107": 3.47, "Hf105–N100": 2.09, "N107–Ti90": 2.26}, "imaginary_wavenumber_per_cm": 160, "bonded_neighbours_Å": {"Ti90": "N98 2.06, N103 2.09, N77 2.16, N99 2.20, N100 2.24, N107 2.26", "N100": "Hf105 2.09, Ti65 2.13, Ti88 2.21, Ti91 2.21, Ti87 2.21, Ti90 2.24", "Hf105": "N116 2.04, N100 2.09, N134 2.13, N125 2.14, C133 2.68, C117 2.80", "N107": "C108 1.45, C106 1.45, Ti90 2.26"}, "bader_charges_e": {"Ti90": 1.87, "N100": -1.95, "Hf105": 2.22, "N107": -1.2, "sum over the atoms from the gas": -0.34}, "work_function_eV": 2.27, "dipole_e_Å": 0.18, "other_bonds_since_the_reactants": "Ti87–N134 and Ti88–N125 formed"}, {"state": "the path's end", "is": "a minimum", "energy_eV": -2.49, "lengths_Å": {"Hf105–N107": 5.23, "Hf105–N100": 2.06, "N107–Ti90": 3.82}, "bonded_neighbours_Å": {"Ti90": "N77 2.00, N98 2.04, N103 2.11, N99 2.13, N100 2.23", "N100": "Hf105 2.06, Ti65 2.14, Ti88 2.21, Ti91 2.22, Ti87 2.23, Ti90 2.23", "Hf105": "N116 2.03, N100 2.06, N125 2.11, N134 2.12, C117 2.79", "N107": "C106 1.44, C108 1.44, Ti81 1.98"}, "bader_charges_e": {"Ti90": 1.77, "N100": -1.95, "Hf105": 2.21, "N107": -1.17, "sum over the atoms from the gas": -0.27}, "work_function_eV": 2.22, "dipole_e_Å": 0.21, "other_bonds_since_the_reactants": "Ti81–N107, Ti87–N134 and Ti88–N125 formed"}]}, "structures": {"about": "Positions in Å of the reacting groups and the atoms that hold them, with the vacuum along +z. The slab is periodic in its plane, so two bonded atoms may be printed a cell apart. The minima and saddles are r²SCAN+rVV10's.", "the path's start": "Ti65 5.37 5.38 10.40; N77 5.79 3.32 10.26; Ti81 8.30 1.65 12.23; Ti87 3.22 4.95 12.35; Ti88 4.98 7.54 12.39; Ti90 5.81 3.24 12.39; Ti91 7.54 5.81 12.26; N98 6.23 1.22 12.34; N99 3.71 2.89 12.37; N100 5.39 5.39 12.57; N103 7.89 3.72 12.35; Hf105 5.17 5.37 14.67; C106 7.16 2.92 15.16; N107 5.81 3.09 14.60; C108 5.08 1.90 15.04; H109 7.82 3.73 14.86; H110 7.13 2.87 16.26; H111 7.61 1.97 14.80; H112 5.62 0.99 14.74; H113 4.08 1.86 14.62; H114 4.99 1.85 16.14; C115 7.91 5.79 16.48; N116 6.51 5.61 16.20; C117 5.69 5.77 17.38; H118 8.30 5.03 17.18; H119 8.50 5.74 15.56; H120 8.11 6.78 16.94; H121 4.61 5.71 17.12; H122 5.83 6.75 17.87; H123 5.87 4.99 18.14; C124 6.19 8.31 15.14; N125 5.00 7.65 14.62; C126 3.87 8.41 15.17; H127 7.11 7.82 14.83; H128 6.17 8.37 16.24; H129 6.24 9.36 14.78; H130 2.94 8.14 14.69; H131 3.75 8.25 16.25; H132 4.03 9.49 15.01; C133 2.86 3.96 15.67; N134 3.03 5.13 14.80; C135 1.84 5.94 15.04; H136 3.82 3.49 15.90; H137 2.41 4.26 16.63; H138 2.21 3.20 15.21; H139 1.80 6.31 16.07; H140 1.79 6.81 14.38; H141 0.93 5.33 14.88", "the saddle": "Ti65 5.37 5.38 10.42; N77 5.80 3.32 10.29; Ti81 8.25 1.67 12.31; Ti87 3.26 4.91 12.38; Ti88 4.95 7.55 12.35; Ti90 5.92 3.21 12.44; Ti91 7.55 5.82 12.25; N98 6.18 1.18 12.25; N99 3.74 2.87 12.39; N100 5.41 5.40 12.55; N103 7.92 3.77 12.27; Hf105 5.24 5.60 14.62; C106 7.98 3.05 15.17; N107 6.87 2.55 14.38; C108 6.25 1.50 15.17; H109 8.47 3.89 14.67; H110 7.65 3.41 16.16; H111 8.73 2.26 15.35; H112 6.96 0.69 15.41; H113 5.40 1.05 14.64; H114 5.88 1.87 16.14; C115 8.02 6.04 16.33; N116 6.64 5.70 16.11; C117 5.88 5.65 17.35; H118 8.54 5.31 16.96; H119 8.55 6.12 15.38; H120 8.10 7.02 16.84; H121 4.80 5.54 17.14; H122 5.98 6.57 17.94; H123 6.15 4.80 17.99; C124 5.99 8.52 15.16; N125 4.90 7.71 14.62; C126 3.65 8.29 15.13; H127 6.96 8.14 14.84; H128 5.96 8.55 16.26; H129 5.89 9.56 14.81; H130 2.79 7.79 14.70; H131 3.59 8.22 16.22; H132 3.61 9.36 14.87; C133 3.60 3.62 15.38; N134 3.24 4.89 14.74; C135 1.98 5.35 15.30; H136 4.67 3.36 15.19; H137 3.45 3.65 16.47; H138 3.05 2.77 14.97; H139 2.05 5.54 16.38; H140 1.65 6.26 14.81; H141 1.19 4.59 15.14", "the path's end": "Ti65 5.37 5.41 10.38; N77 5.80 3.32 10.26; Ti81 8.32 1.66 12.56; Ti87 3.21 4.92 12.34; Ti88 4.98 7.57 12.33; Ti90 5.83 3.24 12.25; Ti91 7.55 5.81 12.25; N98 6.22 1.24 12.37; N99 3.73 2.88 12.37; N100 5.38 5.40 12.52; N103 7.88 3.73 12.37; Hf105 5.11 5.61 14.56; C106 9.37 0.73 15.20; N107 8.36 1.51 14.53; C108 7.19 1.65 15.36; H109 10.33 0.82 14.69; H110 9.52 1.08 16.24; H111 9.12 -0.35 15.26; H112 6.62 0.71 15.48; H113 6.50 2.39 14.94; H114 7.45 1.99 16.38; C115 8.01 4.81 15.87; N116 6.60 5.09 15.84; C117 6.04 5.29 17.17; H118 8.25 4.02 16.59; H119 8.35 4.46 14.89; H120 8.59 5.70 16.15; H121 4.98 5.58 17.12; H122 6.56 6.09 17.72; H123 6.08 4.37 17.78; C124 6.19 8.38 15.22; N125 5.01 7.72 14.67; C126 3.83 8.41 15.19; H127 7.11 7.87 14.92; H128 6.15 8.44 16.32; H129 6.25 9.42 14.86; H130 2.92 8.00 14.76; H131 3.76 8.33 16.29; H132 3.88 9.48 14.94; C133 3.25 3.46 15.32; N134 3.16 4.81 14.75; C135 1.95 5.44 15.27; H136 4.19 2.97 15.05; H137 3.18 3.48 16.42; H138 2.44 2.81 14.95; H139 1.99 5.58 16.36; H140 1.79 6.41 14.81; H141 1.07 4.81 15.04"}, "notes_on_the_results": {"doubts": ["The program warned of the electronic state or energy of the lowest product (density in vacuum).", "The program warned of the lowest product in rev-vdW-DF2 (density in vacuum).", "The program warned of the lowest product in RPBE (density in vacuum).", "In the saddle the molecule comes within 2.3 Å of its periodic image, so the values are those of a crowded layer.", "The program warned of the electronic state or energy of the path's start (density in vacuum).", "The program warned of the electronic state or energy of the saddle (density in vacuum).", "The program warned of the electronic state or energy of the path's end (density in vacuum).", "The program warned of the electronic state or energy of the adsorbed complex (density in vacuum)."]}, "run_times": ["search for the step's paths with the learned potential PET-MAD and D3(BJ) (141 atoms): 11,870 s on 16 vCPUs (AMD EPYC).", "first guesses at the step's saddles with the learned potential PET-MAD and D3(BJ) (141 atoms): 513 s on 16 vCPUs (Intel Xeon).", "searches for saddles and their ends with a learned potential, and not DFT, 3 runs (141 atoms): 37 to 500 s each on one shared H100.", "turning groups about their bonds, with no energies: 2 s on 4 vCPUs (Intel Xeon).", "relaxations with a learned potential, and not DFT, 2 runs (141 atoms): 86 to 109 s each on one shared H100.", "checks of the proposed structures with the learned potential PET-MAD and D3(BJ), 2 runs (141 atoms): 32 to 217 s each on 8 vCPUs (AMD EPYC).", "r²SCAN+rVV10 relaxation in our DFT code, with the learned potential PET-MAD choosing the steps, 9 runs (104 to 141 atoms): 171 to 599 s each on 16 vCPUs (AMD EPYC, Intel Xeon).", "r²SCAN+rVV10 single point in our DFT code, with a search for lower electronic states, 12 runs (104 to 141 atoms): 678 to 1,125 s each on 16 vCPUs (AMD EPYC).", "r²SCAN+rVV10 relaxation of a molecule in our DFT code, with the learned potential PET-MAD choosing the steps (37 atoms): 147 s on 16 vCPUs (AMD EPYC).", "r²SCAN+rVV10 single point of a molecule in our DFT code, with a search for lower electronic states (37 atoms): 45 s on 16 vCPUs (AMD EPYC).", "r²SCAN+rVV10 search for saddles and their ends in our DFT code, with the learned potential PET-MAD choosing the steps (141 atoms): 6,271 s on 16 vCPUs (AMD EPYC).", "search for the lowest product with the learned potential PET-MAD and D3(BJ) (141 atoms): 688 s on 16 vCPUs (Intel Xeon).", "rev-vdW-DF2 single point in our DFT code, with a search for lower electronic states, 2 runs (104 to 141 atoms): 574 to 604 s each on 16 vCPUs (AMD EPYC).", "RPBE single point in our DFT code, with a search for lower electronic states, 2 runs (104 to 141 atoms): 472 to 587 s each on 16 vCPUs (AMD EPYC).", "rev-vdW-DF2 single point of a molecule in our DFT code, with a search for lower electronic states (37 atoms): 27 s on 16 vCPUs (AMD EPYC).", "RPBE single point of a molecule in our DFT code, with a search for lower electronic states (37 atoms): 30 s on 16 vCPUs (Intel Xeon).", "rev-vdW-DF2 single points on 3 structures in our DFT code, with a search for lower electronic states (141 atoms): 1,990 s on 16 vCPUs (AMD EPYC).", "RPBE single points on 3 structures in our DFT code, with a search for lower electronic states (141 atoms): 1,576 s on 16 vCPUs (AMD EPYC).", "r²SCAN+rVV10 force constants by finite differences in our DFT code, 5 runs (37 to 141 atoms): 432 to 5,425 s each on 16 vCPUs (AMD EPYC)."]}